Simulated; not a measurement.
{"formula": "Y5CuTe4", "space_group": "I4/m", "property": "plasma frequency and Fermi velocity", "method": {"name": "r²SCAN+rVV10", "program": "The DFT code and BoltzTraP2 26.3.1", "known_error": "In our tests on 28 metals, its plasma frequencies missed the measured ones by 13% in the median and were mostly too high, most of all in the magnets Fe and FeSn, at 1.7 and 2.6 times the measured."}, "notes": ["BoltzTraP2 interpolated the bands from 282 irreducible k-points. The sums over the Fermi surface are at 300 K, without spin–orbit coupling. The plasma frequency is Drude's, unscreened. All electrons are taken to have one mean free path λ, which isn't calculated. Correlations that make electrons heavier are left out."], "structure": {"cell": {"a": 9.595, "c": 6.088}, "sites": [["Y", "2a", 0, 0, 0], ["Y", "8h", 0.2302, 0.4049, 0], ["Cu", "2b", 0, 0, 0.5], ["Te", "8h", 0.0887, 0.6925, 0]], "relaxed_in": "r²SCAN+rVV10", "starting_structure": "a calculated one from the Alexandria database"}, "values": {"plasma_frequency_eV": 1.77, "rms_fermi_velocity_1e5_m_per_s": 3.24, "resistivity_times_mean_free_path_1e-16_ohm_m2": 53.4, "lowest_plasma_frequency_eV": 1.56, "highest_plasma_frequency_eV": 1.87, "resistivity_times_mean_free_path_along_best_axis_1e-16_ohm_m2": 50.5, "resistivity_times_mean_free_path_along_worst_axis_1e-16_ohm_m2": 60.3}, "ground_state": {"method": "r²SCAN+rVV10", "program": "dft", "energy_above_hull_meV_per_atom": 33, "magnetic_order": "none"}, "notes_on_the_results": {"notes": ["The plasma frequency is 1.87 eV in the ab plane and 1.56 along c, with a root mean square of 1.77. On their own k-mesh, these sums have 0.32 states per eV and atom at the Fermi level.", "The resistivity times λ is 50.5 × 10⁻¹⁶ Ω m² in the ab plane and 60.3 along c, with a harmonic mean of 53.4."]}, "run_times": {"this_property": ["r²SCAN+rVV10 single point with band energies, 5 runs (10 atoms, 160 k-points): from 10 s (bands at 42 k-points) to 23 s (bands at 320 k-points) on 16 vCPUs (AMD EPYC), summing to 86 s.", "BoltzTraP2, band interpolation and Boltzmann transport, 3 runs (10 atoms, 7 bands): from 3 s (42 irreducible k-points) to 3 s (282 irreducible k-points) on 4 vCPUs (AMD EPYC), summing to 9 s.", "Together these used 24 vCPU-minutes."]}}